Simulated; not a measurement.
{"step": "C2H5* + O* → C2H4* + OH*", "face": "Co(0001)", "about": "Part of a network of reactions for the thermal atomic layer deposition of Co on itself. The slab was cut from the crystal at rev-vdW-DF2's lattice (a = 2.478, c = 4.003 Å), and is 6.0 Å thick, with its lowest 50% of atoms held. It's a magnet in rev-vdW-DF2, with up to 1.7 μB on an atom, and the learned potentials that proposed its structures take no spin. In rev-vdW-DF2's tests of this slab with Cl, CO and an adatom, a finer k-mesh than the energies' moved an energy of adsorption by up to 0.02 eV (1.2%), a wider cell (where the site was the same) by 0.01 eV (0.7%), and more held layers by 0.02 eV (0.9%), where the percentages are of those energies' mean size. r²SCAN+rVV10 makes the clean slab a stronger magnet than rev-vdW-DF2 does (1.80 μB an atom against 1.67), and can stand apart on it: counted from CH₄ and H₂, it puts a C atom 0.67 eV higher, against at most 0.13 on the pure metals without spin.", "method": "Plane-wave PAW DFT in our DFT code. rev-vdW-DF2 made the structures and vibrations, from starts that learned potentials proposed, and r²SCAN+rVV10, optB88-vdW and RPBE are single points on those structures. optB88-vdW is close kin to rev-vdW-DF2, so their agreement shows little, and RPBE has no dispersion, so it binds large fragments too weakly. A star marks what is adsorbed. Each fragment is alone in its cell on a clean face, where a film that grows is crowded and rough. Energies are electronic, with no zero-point energy unless they say so. The slab is Co64, with its lowest 32 atoms held, in a cell of 0.85 nm² by 22.5 Å, with a dipole correction. Its k-mesh is 2×2 shifted for structures and 3×3 shifted for energies, which are extrapolated from a Gaussian smearing of 0.2 eV. Each energy had a search for lower electronic states. rev-vdW-DF2's also tested for a magnet, and the other methods have spin only where it found one. Wavenumbers are with the slab held still, so by the reduced mass the stretch of a bond to one of its atoms is too low, by up to about half where that atom is much the lighter. Reactants and products are each at their lowest found, and apart, from runs that aren't among those timed here. Atoms count as bonded within 1.22 times the sum of their covalent radii plus 0.1 Å, and hollows of different stacking aren't told apart.", "search": "The learned potential PET-MAD began 18 scans and 40 guesses with the bonds half made, and refined the lowest, which it also tried at 24 other places. Another learned potential climbed from 32 copies of the lowest tops. DFT tried 3 of the lowest paths, and a lower one may exist. Moves between sites and conformers are taken to be faster than the step. One calculator jumped between all these structures, which is the likely cause of any warning on its trajectory's energy.", "known_errors": ["Against 15 barriers of small molecules on Ru, Rh, Ir and NiAl, derived from measurements (three are those of functionals that match molecular beams, one of them RPBE), the mean absolute error was 0.41 eV (46% of the mean size) in rev-vdW-DF2, 0.50 (55%) in r²SCAN+rVV10, 0.35 (39%) in optB88-vdW and 0.16 (18%) in RPBE. On average rev-vdW-DF2 put the 7 from the gas 0.56 eV (77%) too low, the 5 splittings on the surface 0.29 eV (31%) too low and the 3 recombinations 0.28 eV (22%) too high. In rev-vdW-DF2, 29 differences between them of over 0.2 eV (0.87 on average) were 58% off, and 86% had the right sign. So rev-vdW-DF2 missed our pass mark (0.2 eV and 25%, with differences under 50% off and 85% right in sign). RPBE met it. Trends between faces are barely tested. No measured case had a halogen, a precursor or a large ligand, or was on Mo or a silicide.", "A random 162 steps were searched again on PET-MAD alone, about three times as hard and from another seed. In rev-vdW-DF2 its top was over 0.1 eV lower (about 14% of a typical barrier) in 24, and that much higher in 11. Only 10 of the lower ones were converged saddles that lead to the products, and those were at most 0.5 eV lower.", "As a test of the program alone, VASP made r²SCAN+rVV10 single points on the same structures for 1099 steps of smaller fragments without spin. Its barriers differed from our DFT code's by a mean 0.004 eV (0.6% of their mean size), and by at most 0.03."], "outcome": "The top is a saddle that was converged on DFT's forces, with a negative curvature along its mode. DFT relaxations from its two sides gave the structures before and after it. Those could stop at 0.05 eV/Å, so either may be a shelf and no true minimum.", "top_above_the_reactants_eV": {"rev-vdW-DF2": 0.93, "r²SCAN+rVV10": 0.93, "optB88-vdW": 1.0, "RPBE": 1.04, "range": "0.11 eV, 11% of their mean size (0.07 eV without RPBE)"}, "reaction_energy_eV": {"rev-vdW-DF2": -0.04, "r²SCAN+rVV10": -0.15, "optB88-vdW": -0.03, "RPBE": 0.0, "range": "0.15 eV, of values near zero (0.12 eV without RPBE)", "signs": "too near zero to tell"}, "rates": {"about": "By transition-state theory, at kT/h over the highest in free energy of the top and the two sides, with no tunnelling, diffusion or count of equivalent paths. Where two fragments meet, a constant is per site, and is to be multiplied by both coverages. The adsorbate's atoms vibrate harmonically on a rigid slab, with imaginary modes and those under 50 cm⁻¹ raised to that, which understates the entropy of what is loosely bound.", "°C": [200, 300, 400], "forward": {"rev-vdW-DF2_zero_point_change_to_the_top_eV": -0.16, "rev-vdW-DF2_prefactor_over_the_top_at_300_°C_per_s": "5.3e+12", "log10_rate_constant_per_s": {"rev-vdW-DF2": [4.5, 6.0, 7.0], "r²SCAN+rVV10": [4.4, 5.9, 7.0], "optB88-vdW": [3.7, 5.3, 6.5], "RPBE": [3.3, 5.0, 6.2], "range": [1.2, 1.0, 0.8], "range_without_RPBE": [0.8, 0.7, 0.5]}}, "backward": {"rev-vdW-DF2_zero_point_change_to_the_top_eV": -0.16, "rev-vdW-DF2_prefactor_over_the_top_at_300_°C_per_s": "4.1e+12", "log10_rate_constant_per_s": {"rev-vdW-DF2": [4.0, 5.5, 6.6], "r²SCAN+rVV10": [2.8, 4.6, 5.8], "optB88-vdW": [3.4, 5.0, 6.1], "RPBE": [3.3, 5.0, 6.1], "range": [1.2, 0.9, 0.8], "range_without_RPBE": [1.2, 0.9, 0.8]}}}, "in_rev-vdW-DF2": {"apart": {"C2H5*": "C to 3 Co; C to 1 Co", "O*": "O to 3 Co", "C2H4*": "C to 1 Co; C to 3 Co", "OH*": "O to 3 Co"}, "along_the_path": {"before": {"eV_against_the_top_on_the_structures_mesh": -0.95, "parting_C4–H7_Å": 1.12, "forming_H7–O8_Å": 2.35, "bonded": "C to 3 Co; O to 3 Co"}, "top": {"eV_against_the_top_on_the_structures_mesh": 0.0, "parting_C4–H7_Å": 1.57, "forming_H7–O8_Å": 1.3, "bonded": "C to 3 Co; C to 1 Co; O to 3 Co"}, "after": {"eV_against_the_top_on_the_structures_mesh": -0.83, "parting_C4–H7_Å": 3.08, "forming_H7–O8_Å": 0.97, "bonded": "C to 3 Co; C to 1 Co; O to 3 Co"}}, "at_the_top": {"bonds_to_the_slab_Å": {"C1–Co(s)": [2.04, 2.22, 2.22], "C4–Co(s)": [2.06], "O8–Co(s)": [1.93, 1.93, 2.01]}, "own_bonds_Å": {"C1–H2": 1.13, "C1–H3": 1.13, "C1–C4": 1.47, "C4–H5": 1.1, "C4–H6": 1.1}, "bader_charge_e": -1.06, "bader_charges_e": {"C1": -0.31, "H2": 0.02, "H3": 0.02, "C4": -0.21, "H5": 0.04, "H6": 0.04, "H7": 0.34, "O8": -1.01}, "work_function_eV": {"clean": 5.21, "with_it": 4.62}, "d_band_centre_of_the_bonded_atoms_when_clean_eV": -1.39, "moment_of_the_cell_μB": {"clean": 106.89, "with_it": 105.91}, "largest_move_of_a_slab_atom_Å": 0.18, "wavenumbers_cm-1": "1470i 127 168 217 251 311 355 423 468 608 686 694 897 985 1045 1085 1189 1207 1280 1404 2644 2696 2974 3050", "structure_Å": "C1 0.00 0.00 1.69; H2 -0.98 -0.49 1.96; H3 -0.06 1.09 1.96; C4 1.18 -0.68 2.24; H5 1.89 -0.03 2.77; H6 0.97 -1.61 2.78; H7 2.38 -1.37 1.49; O8 3.49 -2.01 1.30; Co(s) 1.19 -0.68 0.18; Co(s) -0.05 1.47 0.03; Co(s) -1.30 -0.70 0.03; Co(s) 2.37 -2.88 0.00; Co(s) 4.89 -2.82 0.11; Co(s) 3.68 -0.61 0.00"}}, "run_times": ["a search for a fragment's poses with the learned potential PET-MAD (71 atoms): 140 s on 16 vCPUs (AMD EPYC).", "a search for a step's saddles with the learned potential PET-MAD (72 atoms): 1,136 s on 16 vCPUs (Intel Xeon).", "rev-vdW-DF2 search for a saddle and its ends in our DFT code, with the learned potential PET-MAD choosing the steps, 2 runs (72 atoms): 1,202 to 2,525 s each on 16 vCPUs (Intel Xeon).", "rev-vdW-DF2 relaxation of a slab in our DFT code (64 atoms): 82 s on 16 vCPUs (Intel Xeon).", "rev-vdW-DF2 single point on a slab in our DFT code, with a search for lower electronic states, 3 runs (64 to 72 atoms): 138 to 294 s each on 16 vCPUs (Intel Xeon).", "r²SCAN+rVV10 single point on a slab in our DFT code, with a search for lower electronic states, 2 runs (64 to 72 atoms): 241 to 917 s each on 16 vCPUs (AMD EPYC, Intel Xeon).", "optB88-vdW single point on a slab in our DFT code, with a search for lower electronic states, 2 runs (64 to 72 atoms): 277 to 377 s each on 16 vCPUs (Intel Xeon).", "RPBE single point on a slab in our DFT code, with a search for lower electronic states, 2 runs (64 to 72 atoms): 124 to 152 s each on 16 vCPUs (AMD EPYC).", "searches for saddles and their ends with a learned potential, and not DFT (72 atoms): 13 s on one shared H100.", "rev-vdW-DF2 force constants of an adsorbate by finite differences in our DFT code, 2 runs (72 atoms): 453 to 464 s each on 16 vCPUs (AMD EPYC)."]}